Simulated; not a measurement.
{"formula": "Y3Pt12Ga", "space_group": "P4/mmm", "property": "plasma frequency and Fermi velocity", "method": {"name": "r²SCAN", "program": "The DFT code and BoltzTraP2 26.3.1", "known_error": "In our tests on 28 metals, its plasma frequencies missed the measured ones by 13% in the median and were mostly too high, most of all in the magnets Fe and FeSn, at 1.7 and 2.6 times the measured."}, "notes": ["BoltzTraP2 interpolated the bands from 1309 irreducible k-points. The sums over the Fermi surface are at 300 K, without spin–orbit coupling. The plasma frequency is Drude's, unscreened. All electrons are taken to have one mean free path λ, which isn't calculated. Correlations that make electrons heavier are left out."], "structure": {"cell": {"a": 4.068, "c": 16.087}, "sites": [["Y", "1a", 0, 0, 0], ["Y", "2g", 0, 0, 0.2561], ["Pt", "1c", 0.5, 0.5, 0], ["Pt", "1d", 0.5, 0.5, 0.5], ["Pt", "2h", 0.5, 0.5, 0.2579], ["Pt", "4i", 0, 0.5, 0.1286], ["Pt", "4i", 0, 0.5, 0.3865], ["Ga", "1b", 0, 0, 0.5]], "relaxed_in": "r²SCAN", "starting_structure": "a calculated one from the Alexandria database"}, "values": {"plasma_frequency_eV": 3.54, "rms_fermi_velocity_1e5_m_per_s": 3.38, "resistivity_times_mean_free_path_1e-16_ohm_m2": 15.2, "lowest_plasma_frequency_eV": 2.39, "highest_plasma_frequency_eV": 3.99, "resistivity_times_mean_free_path_along_best_axis_1e-16_ohm_m2": 12.2, "resistivity_times_mean_free_path_along_worst_axis_1e-16_ohm_m2": 29.0}, "ground_state": {"method": "r²SCAN", "program": "dft", "energy_above_hull_meV_per_atom": 10, "magnetic_order": "none"}, "notes_on_the_results": {"notes": ["The plasma frequency is 3.99 eV in the ab plane and 2.39 along c, with a root mean square of 3.54. On their own k-mesh, these sums have 0.70 states per eV and atom at the Fermi level.", "The resistivity times λ is 12.2 × 10⁻¹⁶ Ω m² in the ab plane and 29.0 along c, with a harmonic mean of 15.2."]}, "run_times": {"this_property": ["r²SCAN single point with band energies, 10 runs (16 atoms, 196 k-points): from 8 s (bands at 90 k-points) to 86 s (bands at 540 k-points) on 16 vCPUs, summing to 5.5 min.", "BoltzTraP2, band interpolation and Boltzmann transport, 5 runs (16 atoms): from 5 s (13 bands, 40 irreducible k-points) to 25 s (13 bands, 1,309 irreducible k-points) on 4 vCPUs (AMD EPYC), summing to 56 s.", "Together these used 91 vCPU-minutes."]}}